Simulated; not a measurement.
{"formula": "KFeCl2F", "space_group": "P4/mmm", "property": "relaxed structure and formation energy", "method": {"name": "r²SCAN+U (U = 2.5 eV on Fe)", "program": "dft", "known_error": "On oxides and halides with a U in our tests, it missed measured formation enthalpies by 0.03 eV per atom and volumes by 1% on average. Its competing phases and elements may have used any of our builds. Put on one zero, their energies agreed within 0.13 meV per atom in nine of ten, but about one magnetic run in fifty ended in another state."}, "notes": ["A learned potential took the relaxation's first steps, and DFT finished it. No distortion of lower symmetry was looked for, except any that an order of spins or orbitals brings, so the crystal may be unstable against one.", "The hull is built from a list of measured and predicted phases of these elements, in the same method. Most of those were relaxed by a learned potential and then loosely by DFT, which in a few left the potential's cell as it was.", "The energies of the metals with a U, and of O₂, F₂ and Cl₂, each have a shift that is fitted to measured formation enthalpies.", "In our tests on fluorides of Cr and Co, the method favoured the metal's higher valence by about 0.2 eV per metal atom, which bears on the energy above the hull.", "The formation energy is relative to bcc K, Fe's fitted energy, Cl₂'s fitted energy and F₂'s fitted energy.", "Our list of phases has no other structure of this formula, so none was compared.", "Its gap is called direct or indirect in the zone of the magnetic cell, which is twice as large as the crystal's primitive cell and folds its bands.", "In our tests on five chlorides and bromides, the gap in r²SCAN with a U was up to 1.5 eV too narrow. We have tested no fluoride, whose gap may be several eV too narrow.", "r²SCAN+U can choose the wrong magnetic order, or give one to a crystal that really has none."], "caution": "Some of these results are doubtful; see the notes after them.", "values": {"formation_energy_eV_per_atom": -2.045, "energy_above_hull_meV_per_atom": 0, "band_gap_eV": 3.34, "gap_is_direct": false, "least_direct_gap_eV": 3.51, "density_g_per_cm3": 2.98, "volume_Å3_per_atom": 20.61, "magnetic_order": "antiferromagnetic", "kind_of_order_is_decided_in_this_method": true, "net_moment_μB_per_formula_unit": 0.0, "dimensions_of_bonding": 3, "is_polar": false, "nearest_neighbours_Å": {"Fe–F": 1.98, "Fe–Cl": 2.55, "K–Cl": 3.23}, "neighbours": {"K": "8 Cl at 3.23 Å [KCl₈ cube]", "Fe": "2 F at 1.98 Å (180° apart) and 4 Cl at 2.55 Å [FeF₂Cl₄ octahedron]", "Cl": "2 Fe at 2.55 Å (180° apart) and 4 K at 3.23 Å", "F": "2 Fe at 1.98 Å (180° apart)"}, "shortest_distances_of_other_pairs_Å": {"K–F": 3.6, "K–K": 3.97, "Fe–Fe": 3.97}, "lowest_mixture_of_other_formulas": [{"formula": "KFeCl3", "space_group": "Pnma", "share_of_atoms": 0.5, "formation_energy_eV_per_atom": -1.655, "structure_is_from": "the Materials Project"}, {"formula": "FeF2", "space_group": "P4_2/mnm", "share_of_atoms": 0.3, "formation_energy_eV_per_atom": -2.537, "structure_is_from": "the Materials Project"}, {"formula": "KCl", "space_group": "Fm-3m", "share_of_atoms": 0.2, "formation_energy_eV_per_atom": -2.226, "structure_is_from": "the Materials Project"}], "energy_above_that_mixture_meV_per_atom": -11}, "structure": {"cell": {"a": 5.097, "c": 3.967}, "sites": [["K", "1a", 0, 0, 0], ["Fe", "1d", 0.5, 0.5, 0.5], ["Cl", "2e", 0, 0.5, 0.5], ["F", "1c", 0.5, 0.5, 0]], "relaxed_in": "r²SCAN+U (U = 2.5 eV on Fe)", "before_relaxation": {"source": "a calculated one from the Alexandria database", "space_group": "P4/mmm", "cell": {"a": 5.149, "c": 4.04}, "sites": [["K", "1a", 0, 0, 0], ["Fe", "1d", 0.5, 0.5, 0.5], ["Cl", "2e", 0, 0.5, 0.5], ["F", "1c", 0.5, 0.5, 0]]}}, "notes_on_the_results": {"notes": ["Through its 4 Cl and 2 F, Fe shares corners with 6 Fe (Fe–F/Cl–Fe 180°). That count leaves out K.", "Occupations of the d shells' natural orbitals, out of 1 for each spin, with U = 2.5 eV on Fe: Fe, majority 1.00 × 3, 0.99 × 2 and minority 0.99, 0.12, 0.07, 0.03 × 2.", "The electrons with a U may settle in several states, and this is the lowest that a search found in this cell."]}, "run_times": {"relaxation_and_ground_state": ["The learned potential PET-OMat, first guess at the structure, which DFT may not use (5 atoms): 8 s on 4 vCPUs (AMD EPYC).", "r²SCAN+U single point, 17 runs: from 4 s (5 atoms, 96 k-points, light settings) to 20 s (10 atoms, 192 k-points, spin-polarised) on 4 vCPUs (Intel Xeon), summing to 2.6 min.", "r²SCAN+U search for the lowest filling of the orbitals, 2 runs (spin-polarised, light settings): 9 s (10 atoms, 16 k-points) and 14 s (5 atoms, 36 k-points) on 4 vCPUs (Intel Xeon).", "r²SCAN+U relaxation (5 atoms, 96 k-points, spin-polarised, 4 steps): 15 s on 4 vCPUs (Intel Xeon).", "r²SCAN+U single point with band energies (10 atoms, 192 k-points, bands at 36 k-points, spin-polarised): 6 s on 16 vCPUs (AMD EPYC).", "r²SCAN+U single point with band energies (10 atoms, 192 k-points, bands at 7 k-points, spin-polarised): 14 s on 4 vCPUs (Intel Xeon).", "Together these used 16 vCPU-minutes."]}}